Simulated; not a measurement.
{"formula": "Cs2NaScCl6", "space_group": "Fm-3m", "property": "electric field gradients and quadrupole couplings", "method": {"name": "r²SCAN+rVV10", "program": "dft", "known_error": "In our tests on 74 crystals, 83 quadrupole couplings of various elements lay typically 10% from the measured ones, and within 25% four times in five, though small ones can be far off."}, "notes": ["The gradients are for atoms at rest. Vzz is the tensor's principal value of largest size. A coupling is the size of eQVzz/h, for the isotope's tabulated quadrupole moment Q (Stone, IAEA, INDC(NDS)-0833, 2021).", "The remaining notes are on the crystal's structure and ground state.", "The gap of a halide in r²SCAN+rVV10 is typically 25 to 35% too narrow, by our tests."], "values": {"sites": {"Cs": {"Vzz_1e21_V_per_m2": 0.0}, "Na": {"Vzz_1e21_V_per_m2": 0.0}, "Sc": {"Vzz_1e21_V_per_m2": 0.0}, "Cl": {"Vzz_1e21_V_per_m2": 5.43, "asymmetry": 0.0, "Vzz_axis": "along ⟨100⟩ (along its bonds to Na and Sc)", "isotope": "35Cl", "quadrupole_coupling_size_MHz": 10.7, "highest_NQR_line_MHz": 5.37}}}, "structure": {"cell": {"a": 10.406}, "sites": [["Cs", "8c", 0.25, 0.25, 0.25], ["Na", "4a", 0, 0, 0], ["Sc", "4b", 0.5, 0.5, 0.5], ["Cl", "24e", 0.2613, 0, 0]], "relaxed_in": "r²SCAN+rVV10", "starting_structure": "a calculated one from the Materials Project"}, "ground_state": {"method": "r²SCAN+rVV10", "program": "dft", "energy_above_hull_meV_per_atom": 0, "magnetic_order": "none"}, "notes_on_the_results": {"notes": ["Among the atoms of Cl, Vzz lies along 3 different directions.", "By Löwdin's projections, Cl's p orbital along the axis of Vzz holds 1.80 electrons, and the two across it 1.86 each on average. These counts move charge from anions to cations, so they compare only between sites with like neighbours, and to about 0.03 electron. In our tests an imbalance of under 0.2 electron followed the gradient poorly."]}, "run_times": {"this_property": ["r²SCAN+rVV10 single point with electric field gradients (10 atoms, 5×5×5 k-mesh): 13 s on 4 vCPUs (Intel Xeon).", "r²SCAN+rVV10 single point (10 atoms, 5×5×5 k-mesh): 18 s on 4 vCPUs (Intel Xeon).", "Together these used 2.1 vCPU-minutes."]}}